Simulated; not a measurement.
{"formula": "TeSO4", "space_group": "Ima2", "property": "Seebeck coefficient against doping and temperature", "of": {"carriers": "electrons"}, "method": {"name": "Boltzmann equation at a constant relaxation time, on r²SCAN's bands with spin–orbit coupling", "program": "The DFT code and BoltzTraP2 26.3.1", "known_error": "In our only tests with gaps over 1 eV in r²SCAN, on three oxides and TiCoSb, whose gaps reach 2.2 eV, it fell short of all 14 measured coefficients, typically by a third."}, "notes": ["BoltzTraP2 interpolated the bands from 461 k-points that symmetry leaves distinct, and misses further points near the edges by about 1 meV.", "Each mass is that of one parabolic band with as many electrons and the same conductivity or Seebeck coefficient.", "While one sign of carrier conducts, the coefficient depends on how the relaxation time changes with energy, and not on its length. The second set of values has scattering in proportion to the density of states, which in doped crystals missed measurements by more, nearly always falling short, and sometimes had the wrong sign.", "The highest power factor is sought among the dopings of 10¹⁷ to 10²¹ per cm³ that give the coefficient the carriers' own sign, and leave the Fermi level within 0.5 eV of the gap.", "Doping only moves the Fermi level in the static crystal's bands, which is crude at 10²¹ per cm³. Phonon drag and polarons are left out, and whether the crystal can be so doped or so heated isn't calculated.", "The remaining notes are on the crystal's structure and ground state.", "The gap in r²SCAN is typically 20 to 30% too narrow, by our tests.", "With spin–orbit coupling a gap in r²SCAN is usually too narrow, so it needn't be nearer the real one than the gap without."], "caution": "Some of these results are doubtful; see the notes after them.", "structure": {"cell": {"a": 6.582, "b": 12.259, "c": 4.478}, "sites": [["Te", "4b", 0.25, 0.1373, 0], ["S", "4b", 0.25, 0.6253, 0.2722], ["O", "4b", 0.25, 0.2012, 0.6138], ["O", "4b", 0.25, 0.5056, 0.1798], ["O", "8c", 0.072, 0.636, 0.5011]], "relaxed_in": "r²SCAN", "starting_structure": "a guess, made by putting other elements into another crystal's structure, and relaxing or resizing it with learned potentials"}, "values": {"net_doping_per_cm3": [1e+18, 1e+19, 1e+20, 1e+21], "seebeck_coefficient_microvolt_per_K": {"300 K": [-622, -424, -229, -65], "600 K": [-695, -496, -299, -115], "900 K": [-735, -537, -339, -147]}, "seebeck_coefficient_with_scattering_by_density_of_states_microvolt_per_K": {"300 K": [-584, -387, -199, -54], "600 K": [-666, -468, -272, -88], "900 K": [-704, -505, -307, -112]}, "seebeck_coefficient_by_axis_microvolt_per_K": {"a": {"300 K": [-628, -430, -234, -68], "600 K": [-698, -500, -303, -114], "900 K": [-734, -536, -337, -142]}, "b": {"300 K": [-617, -420, -230, -58], "600 K": [-698, -499, -303, -124], "900 K": [-744, -546, -348, -160]}, "c": {"300 K": [-584, -386, -189, -23], "600 K": [-659, -461, -266, -123], "900 K": [-743, -545, -351, -198]}}, "conductivity_over_relaxation_time_1e18_per_ohm_m_s": {"300 K": [0.026, 0.26, 2.5, 21], "600 K": [0.023, 0.23, 2.3, 21], "900 K": [0.021, 0.21, 2.0, 18]}, "conductivity_over_relaxation_time_by_axis_1e18_per_ohm_m_s": {"a": {"300 K": [0.065, 0.65, 6.5, 59], "600 K": [0.06, 0.6, 6.0, 56], "900 K": [0.054, 0.54, 5.4, 49]}, "b": {"300 K": [0.0024, 0.024, 0.23, 2.0], "600 K": [0.0021, 0.021, 0.21, 1.9], "900 K": [0.002, 0.02, 0.19, 1.8]}, "c": {"300 K": [0.01, 0.1, 0.94, 3.9], "600 K": [0.0066, 0.065, 0.62, 4.1], "900 K": [0.0054, 0.054, 0.53, 4.6]}}, "fermi_level_above_the_conduction_band_bottom_eV": {"300 K": [-0.12, -0.06, 0.0, 0.12], "600 K": [-0.3, -0.18, -0.06, 0.11], "900 K": [-0.5, -0.32, -0.14, 0.08]}, "conductivity_mass_in_electron_masses": {"300 K": [1.1, 1.1, 1.1, 1.3], "600 K": [1.2, 1.2, 1.2, 1.4], "900 K": [1.4, 1.4, 1.4, 1.5]}, "seebeck_mass_in_electron_masses": {"300 K": [2.7, 2.7, 2.6, 2.2], "600 K": [2.4, 2.4, 2.4, 2.1], "900 K": [2.2, 2.2, 2.1, 2.0]}, "highest_power_factor_over_relaxation_time_1e10_W_per_m_K2_s": {"300 K": 15, "600 K": 30, "900 K": 41}, "doping_at_that_power_factor_per_cm3": {"300 K": 2e+20, "600 K": 5e+20, "900 K": 7e+20}, "seebeck_coefficient_at_that_power_factor_microvolt_per_K": {"300 K": -167, "600 K": -166, "900 K": -175}, "gap_of_these_bands_eV": 3.32}, "ground_state": {"method": "r²SCAN", "program": "dft", "energy_above_hull_meV_per_atom": 92, "magnetic_order": "none"}, "notes_on_the_results": {"notes": ["The bands have a gap of 3.32 eV, against a gap of 3.52 eV without spin–orbit coupling.", "Within 0.3 eV of their bottom, the conduction bands have minima at a point near k = (0.5, 0.5, 0.31) (4 valleys, in one spin–orbit branch). Here k is in the reciprocal axes of the conventional cell. Valleys with a barrier of under 15 meV between them count as one. Where the coupling parts the spins, a valley that is named for a point may lie beside it.", "The values without an axis are for grains of all orientations side by side. It can conduct under 5% as well along b as it does at best, so the coefficient there is of little use."]}, "run_times": {"this_property": ["r²SCAN+SOC single point with band energies, 4 runs (12 atoms, 48 k-points): from 12 s (bands at 26 k-points) to 46 s (bands at 256 k-points) on 16 vCPUs (AMD EPYC), summing to 1.8 min.", "BoltzTraP2, band interpolation and Boltzmann transport (12 atoms, 16 bands, 461 irreducible k-points): 22 s on 4 vCPUs (AMD EPYC).", "BoltzTraP2, band interpolation and search for valleys (12 atoms, 16 bands, 461 irreducible k-points): 13 s on 4 vCPUs (AMD EPYC).", "Together these used 32 vCPU-minutes."]}}